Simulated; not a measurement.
{"formula": "Ba6BiSb2P", "space_group": "P2_1/c", "property": "refractive index and optical absorption", "method": {"name": "r²SCAN+rVV10 by independent particles, moved to HSE06's gap, without excitons, local fields, phonons or spin–orbit coupling", "program": "dft", "known_error": "In our tests on 54 crystals with direct gaps over 1.2 eV, it missed the refractive index measured below the gap by 3% on average, while Abbe numbers were about a quarter too high, and absorption near the edge was often only half the measured."}, "notes": ["If p, d or f levels of Bi and Sb form a band edge, spin–orbit coupling mixes them, which can brighten a weak or forbidden transition, though not one that parity forbids, and can shrink the spread between polarisations.", "The onsets share the error of HSE06's gap. In our tests on 56 compounds of Tl, Pb or Bi, HSE06 without spin–orbit coupling missed the measured gap by 0.5 eV on average, and was usually too wide.", "The remaining notes are on the crystal's structure and ground state.", "Without spin–orbit coupling, the gap in r²SCAN+rVV10 of a compound of Pb, Bi or Po can be far wider than the real one, as it is in PbTe and Bi₂Te₃.", "With spin–orbit coupling a gap in r²SCAN+rVV10 is usually too narrow, so it needn't be nearer the real one than the gap without."], "caution": "Some of these results are doubtful; see the notes after them.", "values": {"refractive_index_at_long_wavelengths": 2.87, "electronic_permittivity": 8.21, "refractive_index_at_589_nm": 3.82, "refractive_index_at_589_nm_by_polarisation": {"at 62° from c": 3.73, "at 27° from a": 3.76, "along b": 3.97}, "birefringence_at_long_wavelengths": 0.093, "birefringence_at_589_nm": 0.247, "abbe_number": null, "onset_of_direct_absorption_at_1_per_μm_eV": 1.37, "onset_above_band_gap_eV": 0.17, "onset_of_direct_absorption_at_10_per_μm_eV": 1.84, "direct_absorption_at_589_nm_per_μm": 22, "efficiency_of_an_ideal_solar_cell_0.5_μm_thick_by_direct_absorption_percent": 28.7}, "structure": {"cell": {"a": 8.421, "b": 9.082, "c": 14.518, "beta": 125.22}, "sites": [["Ba", "4e", 0.1284, 0.1771, 0.4326], ["Ba", "4e", 0.2543, 0.6977, 0.4262], ["Ba", "4e", 0.4099, 0.0759, 0.2615], ["Bi", "2a", 0, 0, 0], ["Sb", "4e", 0.22, 0.0816, 0.7485], ["P", "2d", 0.5, 0, 0.5]], "relaxed_in": "r²SCAN+rVV10", "starting_structure": "a calculated one from the Alexandria database"}, "ground_state": {"method": "r²SCAN+rVV10", "program": "dft", "energy_above_hull_meV_per_atom": 67, "magnetic_order": "none"}, "notes_on_the_results": {"notes": ["Every transition is moved up by 0.23 eV, which makes the least direct gap 1.20 eV, as in HSE06. That is also its band gap.", "The transition across r²SCAN+rVV10's least direct gap, at Γ, is weak: its Kane energy 2|p|²/m is 0.87 eV, as a mean over polarisations. That is summed over the 2 transitions within about 0.03 eV of the lowest. The first transition at that point whose mean Kane energy is 1 eV or more lies 0.69 eV higher.", "Some polarisation reaches 1 per μm at 1.24 eV, and at 1.55 eV all of them do, a spread of 0.31 eV. The first polarisation lies at 17° from c and the last at 55° from c, 72° apart.", "Up to 8 eV, the mean ε₂, smoothed by 0.1 eV, has peaks of 10 at 3.2 eV and 6.5 at 5.1 eV.", "Light of 589 nm lies above the direct gap, so the index there is the real part of a complex one, which we haven't tested and which can change fast with the wavelength. The mean index doesn't rise from 656 nm to 486, where it is 3.69 and 3.24, so it has no Abbe number.", "Sunlight (AM1.5G) offers 40.0 mA/cm² above the band gap of 1.20 eV, of which a film 500 nm thick on a mirror, with no reflection at its front, absorbs 34.5. With only the radiative loss of a perfect absorber with that gap, a film's efficiency would be 28.7%.", "Spin–orbit coupling, which is left out, narrows the least direct gap by 0.22 eV, and may move the onsets by as much."]}, "run_times": {"this_property": ["HSE06 single point with band energies (20 atoms, 12 k-points, bands at 8 k-points): 44 s on 32 vCPUs (AMD EPYC).", "r²SCAN+rVV10 single point with independent-particle optics (20 atoms, 36 k-points, 18-point k-mesh for the optics, 318 bands, k·p interpolation between the k-points): 57 s on 16 vCPUs (AMD EPYC).", "r²SCAN+rVV10 single point with independent-particle optics (20 atoms, 36 k-points, 1 k-point for the optics, 97 empty bands): 40 s on 16 vCPUs (AMD EPYC).", "Together these used 49 vCPU-minutes."]}}